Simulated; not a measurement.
{"formula": "Y5In", "space_group": "Cmmm", "property": "relaxed structure and formation energy", "method": {"name": "r²SCAN", "program": "dft", "known_error": "On alloys and other crystals with few anions or none in our tests, it missed measured formation enthalpies by 0.05 eV per atom and volumes by 1.5% on average. Its competing phases and elements may have used any of our builds. Put on one zero, their energies agreed within 0.13 meV per atom in nine of ten, but about one magnetic run in fifty ended in another state."}, "notes": ["A learned potential took the relaxation's first steps, and DFT finished it. No distortion of lower symmetry was looked for, except any that an order of spins or orbitals brings, so the crystal may be unstable against one.", "The hull is built from a list of measured and predicted phases of these elements, in the same method. Most of those were relaxed by a learned potential and then loosely by DFT, which in a few left the potential's cell as it was.", "In our tests the cohesive energies of 22 transition metals missed by 0.4 eV per atom on average, and a compound carries its elements' errors in proportion.", "The states at the Fermi level are averaged over about 0.1 eV.", "A label such as Y1 counts that element's sites, in the structure's order.", "The formation energy is relative to hcp Y (ferromagnetic in r²SCAN, unlike the real metal; the moments lower that metal by about 40 meV per Y atom) and tetragonal In.", "Our list of phases has no other structure of this formula, so none was compared."], "caution": "Some of these results are doubtful; see the notes after them.", "values": {"formation_energy_eV_per_atom": -0.181, "energy_above_hull_meV_per_atom": 66, "cohesive_energy_eV_per_atom": 4.01, "band_gap_eV": 0.0, "states_at_fermi_level_per_eV_per_atom": 1.02, "unenhanced_sommerfeld_coefficient_mJ_per_K2_per_mol_of_atoms": 2.41, "density_g_per_cm3": 5.06, "volume_Å3_per_atom": 30.57, "magnetic_order": "antiferromagnetic", "kind_of_order_is_decided_in_this_method": false, "net_moment_μB_per_formula_unit": 0.0, "dimensions_of_bonding": 3, "is_polar": false, "nearest_neighbours_Å": {"Y–Y": 3.44, "Y–In": 3.45}, "neighbours": {"Y1": "8 Y (4 at 3.44 and 4 at 3.54 Å) and 4 In at 3.47 Å [cuboctahedron]", "Y2": "10 Y at 3.47 to 3.61 Å and 2 In at 3.53 Å [cuboctahedron]", "Y3": "10 Y at 3.44 to 3.71 Å and 2 In at 3.45 Å [cuboctahedron]", "In": "12 Y (4 at 3.45, 4 at 3.47 and 4 at 3.53 Å) [cuboctahedron]"}, "lowest_mixture_of_other_formulas": [{"formula": "Y2In", "space_group": "P6_3/mmc", "share_of_atoms": 0.5, "formation_energy_eV_per_atom": -0.495, "structure_is_from": "the Materials Project"}, {"formula": "Y", "share_of_atoms": 0.5}], "energy_above_that_mixture_meV_per_atom": 66}, "structure": {"cell": {"a": 4.921, "b": 15.228, "c": 4.895}, "sites": [["Y", "2a", 0, 0, 0], ["Y", "4i", 0, 0.3332, 0], ["Y", "4j", 0, 0.1586, 0.5], ["In", "2c", 0.5, 0, 0.5]], "relaxed_in": "r²SCAN", "before_relaxation": {"source": "a calculated one from the Alexandria database", "space_group": "Cmmm", "cell": {"a": 4.879, "b": 15.197, "c": 4.887}, "sites": [["Y", "2a", 0, 0, 0], ["Y", "4i", 0, 0.3328, 0], ["Y", "4j", 0, 0.1613, 0.5], ["In", "2c", 0.5, 0, 0.5]]}}, "notes_on_the_results": {"notes": ["The relaxed crystal is itself among the listed phases, one from Alexandria.", "The magnetic order is undecided, since the lowest states are too close to rank with confidence. DFT often gives a metal weak moments that the real one lacks, so this one's may not be real."]}, "run_times": {"relaxation_and_ground_state": ["The learned potential PET-MAD, first guess at the structure, which DFT may not use (6 atoms): 13 s on 4 vCPUs (AMD EPYC).", "r²SCAN single point, 9 runs (6 atoms): from 8 s (240 k-points, light settings) to 1.7 min (240 k-points, spin-polarised, light settings) on 4 vCPUs (AMD EPYC), summing to 5.6 min.", "r²SCAN single point, 11 runs (spin-polarised): from 12 s to 41 s (both of those: 12 atoms, 120 k-points, light settings) on 16 vCPUs (AMD EPYC), summing to 3.7 min.", "r²SCAN relaxation, 6 runs (spin-polarised): from 23 s (12 atoms, 120 k-points, 3 steps) to 66 s (12 atoms, 120 k-points, 4 steps) on 16 vCPUs (AMD EPYC), summing to 4.0 min.", "r²SCAN single point, 2 runs (12 atoms, 144 k-points, spin-polarised, light settings): 43 to 51 s each on 16 vCPUs (AMD EPYC).", "r²SCAN single point with band energies (12 atoms, 288 k-points, bands at 140 k-points, spin-polarised): 52 s on 16 vCPUs (AMD EPYC).", "Together these used 3.1 vCPU-hours."]}}